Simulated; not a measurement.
{"formula": "SrPtV2O8", "space_group": "P-3m1", "property": "elastic stiffness", "method": {"name": "r²SCAN, from the stresses under strains of about 1% with the atoms relaxed, at 0 K", "program": "dft", "known_error": "In our tests of r²SCAN on semiconductors and insulators without moments, the bulk modulus was typically 6% from the measured one (167 crystals), and the shear modulus 4%, mostly too high (57)."}, "notes": ["The constants are the independent ones, in Voigt's notation, with x along a and y in the plane of a and b.", "The first three moduli are a polycrystal's, as Hill's means of Reuss's and Voigt's bounds, and they give the sound speeds and the Debye temperature. The hydrostatic bulk modulus is a single crystal's, in the limit of zero pressure. The minimum conductivity is Cahill's estimate of what vibrations alone would carry in the same solid fully disordered, at high temperature, and isn't the crystal's.", "An elastically stable crystal can still have unstable vibrations.", "The values leave out spin–orbit coupling.", "The remaining notes are on the crystal's structure and ground state.", "In our tests on thirteen oxides of pentavalent V, the gap in r²SCAN was from 13% narrower than the measured one to 30% wider, and more often wider."], "caution": "Some of these results are doubtful; see the notes after them.", "structure": {"cell": {"a": 5.497, "c": 6.803}, "sites": [["Sr", "1a", 0, 0, 0], ["Pt", "1b", 0, 0, 0.5], ["V", "2d", "1/3", "2/3", 0.2453], ["O", "2d", "1/3", "2/3", 0.005], ["O", "6i", 0.1587, 0.8413, 0.3152]], "relaxed_in": "r²SCAN", "starting_structure": "a calculated one from the Alexandria database"}, "values": {"bulk_modulus_GPa": 83.7, "shear_modulus_GPa": 20.6, "young_modulus_GPa": 57.0, "poisson_ratio": 0.39, "elastically_stable": true, "elastic_constants_GPa": {"C11": 145, "C12": 78.5, "C13": 54.9, "C33": 106, "C44": 18.1, "C14": 17.3}, "density_g_per_cm3": 4.78, "hydrostatic_bulk_modulus_GPa": 81.7, "bulk_modulus_bounds_GPa": [81.7, 85.7], "shear_modulus_bounds_GPa": [13.5, 27.6], "universal_anisotropy_index": 5.3, "bulk_over_shear_modulus": 4.07, "young_moduli_along_x_y_z_GPa": [55.4, 55.4, 78.5], "linear_compressibilities_along_x_y_z_per_TPa": [2.89, 2.89, 6.47], "longitudinal_sound_speed_km_per_s": 4.82, "transverse_sound_speed_km_per_s": 2.07, "mean_sound_speed_km_per_s": 2.34, "debye_temperature_K": 284, "minimum_lattice_thermal_conductivity_W_per_m_K": 0.83}, "ground_state": {"method": "r²SCAN", "program": "dft", "energy_above_hull_meV_per_atom": 51, "magnetic_order": "none"}, "notes_on_the_results": {"notes": ["The crystal is so anisotropic that its polycrystal's shear modulus, and what follows from that, is only a rough guide."]}, "run_times": {"this_property": ["r²SCAN relaxation in a fixed cell for the elastic constants, 4 runs (12 atoms, 135 k-points): from 11 s (5 steps) to 15 s (6 steps) on 16 vCPUs (AMD EPYC), summing to 55 s.", "r²SCAN relaxation in a fixed cell for the elastic constants (12 atoms, 135 k-points, 2 steps): 14 s on 4 vCPUs (Intel Xeon).", "Together these used 16 vCPU-minutes."]}}